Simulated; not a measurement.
{"formula": "NiAs2O6", "space_group": "P-31m", "property": "dielectric response", "method": {"name": "r²SCAN+U (U = 2.4 eV on Ni) finite displacements for the vibrations and the Born charges, by forces and Berry phases, and HSE06 perturbation theory for the electronic permittivity, at 0 K, in its magnetic order", "program": "dft", "known_error": "In our tests of this method on magnetic insulators in which HSE06 gave a value, most of them with a U, the electronic permittivity was typically 5% from the measured one (12 crystals, whose mean errors reached 10%), and the static one typically 7% (15, many measured at room temperature, whose mean errors reached 21%)."}, "notes": ["The indices and the reflectance, at normal incidence, hold well below the gap and above the vibrations, and the polarisability is by Clausius and Mossotti's relation. A single permittivity is a mean over directions, and the single index and the reflectance follow from the mean electronic permittivity. The principal indices are listed lowest first, and the birefringence is their spread.", "Tensors have x along a and y in the plane of a and b, and a Born tensor is that of the atom at its site's listed position, with a row for each direction of the field.", "The listed frequencies are harmonic, at Γ and transverse, with each degenerate set given once. Stability away from Γ wasn't calculated.", "The remaining notes are on the crystal's structure and ground state.", "In our tests on oxides of divalent Mn or Ni, the gap in r²SCAN with a U was mostly too narrow, by up to 1.8 eV.", "r²SCAN+U can choose the wrong magnetic order, or give one to a crystal that really has none."], "caution": "Some of these results are doubtful; see the notes after them.", "values": {"static_permittivity": 9.73, "electronic_permittivity": 3.84, "ionic_permittivity": 5.89, "refractive_index": 1.96, "principal_refractive_indices": [1.864, 2.004, 2.004], "birefringence": 0.141, "reflectance_below_the_gap": 0.105, "electronic_polarisability_Å3_per_formula_unit": 10.2, "static_permittivity_tensor": [[10.4, 0, 0], [0, 10.4, 0], [0, 0, 8.3]], "electronic_permittivity_tensor": [[4.02, 0, 0], [0, 4.02, 0], [0, 0, 3.47]], "born_charges_e": [{"site": "Ni", "mean": 2.41, "tensor": [[2.25, 0, 0], [0, 2.25, 0], [0, 0, 2.73]]}, {"site": "As", "mean": 4.41, "tensor": [[4.97, 0, 0], [0, 4.97, 0], [0, 0, 3.28]]}, {"site": "O", "mean": -1.87, "tensor": [[-1.75, 0, -0.47], [0, -2.32, 0], [-0.54, 0, -1.55]]}], "infrared_active_frequencies_cm-1": [198, 213, 357, 382, 556, 625, 635], "permittivity_that_each_adds": [1.05, 0.28, 0.01, 2.26, 1.74, 0.01, 0.55], "other_optical_frequencies_cm-1": [190, 335, 422, 461, 558, 629, 714, 740, 751], "highest_polar_longitudinal_frequency_cm-1": 781}, "structure": {"cell": {"a": 4.774, "c": 4.449}, "sites": [["Ni", "1a", 0, 0, 0], ["As", "2d", "1/3", "2/3", 0.5], ["O", "6k", 0.3621, 0, 0.2737]], "relaxed_in": "r²SCAN+U (U = 2.4 eV on Ni)", "starting_structure": "a calculated one from the Materials Project"}, "ground_state": {"method": "r²SCAN+U", "program": "dft", "energy_above_hull_meV_per_atom": 0, "magnetic_order": "antiferromagnetic"}, "notes_on_the_results": {"notes": ["Perturbation theory here doesn't take r²SCAN with spin, so the electronic permittivity is HSE06's, on the same structure. The field's k-mesh was a little too coarse. So HSE06's response is corrected by half of the change that PBEsol+U shows from that mesh to a converged one, since HSE06's electronic permittivity changed by about that share in our tests. Uncorrected, the mean electronic permittivity is 3.80.", "Of the 5.89 that the ions add to the mean permittivity, 2.26 comes from the vibration at 382 cm⁻¹ (kinetic energy 81% O and 18% As), 1.74 from that at 556 cm⁻¹ (83% O and 17% As) and 1.05 from that at 198 cm⁻¹ (76% Ni and 18% O). The polar vibrations' mean frequency, weighted by what each adds and taken over inverse squares, is 326 cm⁻¹.", "The lowest optical vibration's kinetic energy is 96% As, and the highest one's 97% O.", "The structure's symmetry forbids piezoelectricity.", "For comparison, the crystal was relaxed again and calculated wholly in PBEsol, with a U of 6.2 eV on Ni. Its volume there is 0.6% larger. That gives a mean electronic permittivity of 4.33 and a static one of 10.6, with the lowest vibration at 183 cm⁻¹. That relaxation, and any run in PBEsol with phonons or Berry phases, count in this record's times, but not in its values."]}, "run_times": {"this_property": ["r²SCAN+U finite-difference Γ-point phonons with their ground state (18 atoms, 75 k-points, spin-polarised): 4.1 min on 16 vCPUs (AMD EPYC).", "r²SCAN+U single point with Berry-phase polarisation, 4 runs (18 atoms, 75 k-points, spin-polarised): 70 s to 3.4 min each on 4 vCPUs (AMD EPYC), summing to 11 min.", "r²SCAN+U single point with Berry-phase polarisation, 3 runs (18 atoms, 75 k-points, spin-polarised): 56 to 61 s each on 16 vCPUs (AMD EPYC), summing to 2.9 min.", "HSE06 single point (18 atoms, 18 k-points, spin-polarised): 17 s on 16 vCPUs (AMD EPYC).", "HSE06 DFPT permittivity and Born charges with their ground state (18 atoms, 18 k-points, spin-polarised): 5.7 min on 16 vCPUs (AMD EPYC).", "PBEsol+U single point, 3 runs (18 atoms, spin-polarised): from 10 s (75 k-points) to 26 s (320 k-points) on 4 vCPUs (AMD EPYC), summing to 60 s.", "PBEsol+U single point with band energies, 2 runs (18 atoms, 320 k-points, bands at 69 k-points, spin-polarised): 13 to 14 s each on 16 vCPUs (AMD EPYC).", "PBEsol+U single point with band energies, 2 runs (18 atoms, 320 k-points, bands at 9 k-points, spin-polarised): 26 s each on 4 vCPUs (AMD EPYC).", "PBEsol+U DFPT permittivity and Born charges with their ground state (18 atoms, 18 k-points, spin-polarised): 1.7 min on 4 vCPUs (AMD EPYC).", "PBEsol+U DFPT permittivity and Born charges with their ground state (18 atoms, 75 k-points, 144-point k-mesh for the field's response in a reduced basis, spin-polarised): 1.7 min on 16 vCPUs (AMD EPYC).", "PBEsol+U relaxation (18 atoms, 75 k-points, spin-polarised, 7 steps): 20 s on 4 vCPUs (AMD EPYC).", "PBEsol+U DFPT Γ-point phonons, permittivity and Born charges with their ground state (18 atoms, 108 k-points, 144-point k-mesh for the field's response in a reduced basis, spin-polarised): 6.2 min on 16 vCPUs (AMD EPYC).", "Together these used 6.7 vCPU-hours."]}}